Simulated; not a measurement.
{"formula": "LaInGeS4", "space_group": "P2_1", "property": "relaxed structure and formation energy", "method": {"name": "r²SCAN+rVV10", "program": "dft"}, "notes": ["The hull is built from a list of measured and predicted phases of these elements, in the same method. Most of those were relaxed by a learned potential and then loosely by DFT, which in a few left the potential's cell as it was.", "A label such as S1 counts that element's sites, in the structure's order.", "Our list of phases has no other structure of this formula, so none was compared.", "The gap in r²SCAN+rVV10 is typically 20 to 30% too narrow, by our tests."], "caution": "Some of these results are doubtful; see the notes after them.", "structure": {"cell": {"a": 6.658, "b": 6.712, "c": 8.517, "beta": 107.42}, "sites": [["La", "2a", 0.2355, 0, 0.0554], ["In", "2a", 0.2801, 0.0933, 0.5676], ["Ge", "2a", 0.2111, 0.5316, 0.8064], ["S", "2a", 0.0244, 0.2744, 0.2364], ["S", "2a", 0.0147, 0.2599, 0.7778], ["S", "2a", 0.4046, 0.5675, 0.0688], ["S", "2a", 0.4103, 0.5181, 0.6423]], "relaxed_in": "r²SCAN+rVV10", "before_relaxation": {"source": "a calculated one from the Open Quantum Materials Database", "space_group": "P2_1", "cell": {"a": 6.74, "b": 6.749, "c": 8.619, "beta": 106.94}, "sites": [["La", "2a", 0.2346, 0, 0.0576], ["In", "2a", 0.2718, 0.0192, 0.571], ["Ge", "2a", 0.2202, 0.5302, 0.813], ["S", "2a", 0.0162, 0.2723, 0.2319], ["S", "2a", 0.0221, 0.2595, 0.7832], ["S", "2a", 0.4133, 0.5762, 0.0721], ["S", "2a", 0.4188, 0.5341, 0.6498]]}}, "values": {"formation_energy_eV_per_atom": -1.178, "energy_above_hull_meV_per_atom": 126, "cohesive_energy_eV_per_atom": 4.5, "band_gap_eV": 1.71, "gap_is_direct": false, "least_direct_gap_eV": 1.88, "density_g_per_cm3": 4.16, "volume_Å3_per_atom": 25.94, "magnetic_order": "none", "dimensions_of_bonding": 3, "is_polar": true, "nearest_neighbours_Å": {"Ge–S": 2.2, "La–S": 2.93, "In–S": 2.99}, "neighbours": {"La": "7 S at 2.93 to 3.10 Å [1 more S at 3.96 Å]", "In": "5 S at 2.99 to 3.18 Å [2 more S at 3.67 to 3.75 Å]", "Ge": "4 S (1 at 2.20, 2 at 2.21 and 1 at 2.23 Å) [GeS₄ tetrahedron, angles 103 to 117°]", "S1, S2 and S3": "1 Ge at 2.21 to 2.23 Å, 2 La at 2.93 to 3.10 Å and 1 In at 3.08 to 3.18 Å", "S4": "1 Ge at 2.20 Å, 1 La at 2.93 Å and 2 In at 2.99 and 3.15 Å"}, "shortest_distances_of_other_pairs_Å": {"La–Ge": 3.52, "In–Ge": 3.68}, "lowest_mixture_of_other_formulas": [{"formula": "La9InGe3S21", "space_group": "R3", "share_of_atoms": 0.54, "formation_energy_eV_per_atom": -1.906, "structure_is_by_analogy": true}, {"formula": "In2S3", "space_group": "I4_1/amd", "share_of_atoms": 0.238, "formation_energy_eV_per_atom": -0.772, "structure_is_from": "the Materials Project"}, {"formula": "InGeS3", "space_group": "R-3", "share_of_atoms": 0.159, "formation_energy_eV_per_atom": -0.574, "structure_is_from": "our own calculations"}, {"formula": "Ge", "share_of_atoms": 0.064}], "energy_above_that_mixture_meV_per_atom": 126}, "notes_on_the_results": {"notes": ["DFT reaches this structure both by itself and after a learned potential has taken the relaxation's first steps. No distortion of lower symmetry was looked for, except any that an order of spins or orbitals brings, so the crystal may be unstable against one.", "The crystal's relaxation moved far from the starting structure.", "Through its 7 S, La shares edges with 2 La, 3 In and 3 Ge, and corners with 2 La, 2 In and 1 Ge. Through its 5 S, In shares edges with 3 La and 1 Ge, and corners with 2 La, 2 In (In–S–In 103°) and 3 Ge. Through its 4 S, Ge shares edges with 3 La and 1 In, and corners with 1 La and 3 In.", "The formation energy is relative to double hcp La, fcc In, diamond Ge and orthorhombic S₈.", "No moments survive from a start with parallel spins.", "The band gap is indirect, from a point near k = (0, 0.3, 0.5) to the zone-boundary point k = (0.5, 0, −0.5). The least direct gap lies at the zone-boundary point k = (0, 0, 0.5). Here k is in the reciprocal axes of the conventional cell."], "on_the_method": {"known_error": "On compounds with a large volume per atom in our tests, it missed measured formation enthalpies by 0.06 eV per atom and volumes by 1.7% on average. Its competing phases and elements may have used any of our builds. Put on one zero, their energies agreed within 0.13 meV per atom in nine of ten, but about one magnetic run in fifty ended in another state."}}, "run_times": {"relaxation_and_ground_state": ["The learned potential PET-MAD, first guess at the structure, which DFT may not use (14 atoms): 16 s on 4 vCPUs (AMD EPYC).", "r²SCAN+rVV10 single point, 2 runs (14 atoms, 24 k-points, spin-polarised): 13 to 14 s each on 4 vCPUs (AMD EPYC).", "r²SCAN+rVV10 relaxation, 4 runs (14 atoms): from 12 s (3×3×3 k-mesh, 6 steps) to 19 s (24 k-points, 9 steps) on 16 vCPUs (AMD EPYC), summing to 59 s.", "r²SCAN+rVV10 single point with band energies, 2 runs (14 atoms, 24 k-points): 14 s (bands at 74 k-points) and 15 s (bands at 85 k-points) on 16 vCPUs (AMD EPYC).", "Together these used 26 vCPU-minutes."]}}